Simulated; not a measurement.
{"property": "binding energies and charge levels of a defect pair", "host": "rock-salt MgO", "formula": "MgO", "space_group": "Fm-3m", "defect": "Al on a site of Mg next to Li on a site of Mg", "symbol": "Al_Mg–Li_Mg", "method": "The defects' values and the gaps are calculated by DFT, and not measured. The main ones are the hybrid HSE06's, with PBE0's and r²SCAN's beside them where those were obtained. The program is the DFT code, a plane-wave PAW code, at 420 eV, with one mean-value k-point in each supercell. In every functional the cell is held at r²SCAN's lattice, and the host's sites and the distances between them are r²SCAN's. At each charge r²SCAN relaxed many starts in the small cell (sites, bonds made or broken, spins and random moves), and the best of those in the main cell. HSE06 then relaxed the best few at the charges that might be stable, with further starts where a carrier might settle on one atom. PBE0, whose gap is wider, relaxed HSE06's lowest states again. Charged cells have Kumagai and Oba's correction (Phys. Rev. B 89, 195205), by our own code, with the static permittivity. Band edges are the perfect crystal's in the same functional, a hybrid's from a coarse mesh plus r²SCAN's change to a fine one, and they aren't shifted to the measured gap. As a check of the size, r²SCAN's lowest structures were relaxed again in the large cell. There is no spin–orbit coupling, dispersion term or vibrational energy. Each run's spin is collinear and fixed. Open shells with no net spin were tried only on dangling bonds in a covalent crystal, or where some moments had turned over by themselves. Holes on separate anions were mostly tried only with parallel spins, so their net spin is undecided.", "known_error": "Against 60 measured levels of pairs, most of them in Si and none a deep one in an oxide, this method's HSE06 missed by 0.09 eV on average and by at most 0.42, so close levels or spins may be in the wrong order, and 14 of the 60 came out metastable or at or beyond a band's edge. Against 18 measured binding energies HSE06 missed by 0.21 eV on average and by at most 0.74, nearly always binding too strongly. Other functionals' values weren't checked against measurements. Levels in wide-gap oxides and nitrides are probably less sure, since they move with the share of exact exchange. The large cell moved about 95% of r²SCAN's levels and bindings by 0.09 eV or less, though it tends to move a layered host's further. Searching 61 defects again, with three times the random moves, found a lower state in HSE06 for 5 of them, by 0.2 to 0.5 eV, and at 7 of 183 stable charges.", "definitions": "The two parts are nearest neighbours of their kinds of site, and an interstitial lies beside its partner or on an atom beside it. A binding energy is the separate parts' energy less the pair's, so it's positive where they attract. At a fixed charge the parts share it in the cheapest way that their counted states allow, which may leave a hole (h⁺) or an electron (e⁻) to the crystal. At a given Fermi level each has its own stable charge, and electrons come and go at that level. A neutral defect is the lowest of its neutral state and its charged ones with their carriers given to the crystal, at the band's edge or self-trapped. Each charge has the lowest sites, shape and spin that were found for it, so a level may join states on unlike sites. Levels are thermodynamic. Stable charges, structures and unlabelled values are HSE06's. A level at or just beyond an edge is of a localised state, and may lie inside the real gap, above all where HSE06's is too narrow. Another functional's values are for the same charges, from its own valence band, and may lie outside its own gap. They're left out where no such state was obtained in it, or its lowest isn't counted. A state isn't counted if a carrier has over 30% of its weight spread on the far half of the atoms, so shallow, hydrogen-like levels are missing, and such a donor or acceptor shows as charged across the gap. Nor is one in which the host breaks down at an extreme charge, by joining its anions with more holes than the parts bring or by further atoms leaving their sites, though most that have a milder charge's shape do count, as do most pairs with v_O at +2. Such states weren't searched in full. A state's energy is its cell's less the perfect cell's, with its electrons exchanged at the valence band's top and no reservoir for its atoms. Its nearest atoms are in Å from its middle. An atom's moment is the spin in its share of the cell, which can be a neighbour's dangling bond's. A small v is a vacancy.", "notes_with_values_in_HSE06_unless_they_name_another_method": [], "band_gap_eV": {"HSE06": 6.54, "PBE0": 7.28, "r2SCAN": 5.68}, "binding_energies": {"at_fixed_charge": [{"reaction": "Al_Mg(+1) + Li_Mg(0) → Al_Mg–Li_Mg(+1)", "binding_eV": {"HSE06": 0.12, "PBE0": 0.12}}, {"reaction": "Al_Mg(+1) + Li_Mg(-1) → Al_Mg–Li_Mg(0)", "binding_eV": {"HSE06": 0.43, "PBE0": 0.44, "r2SCAN": 0.45, "r2SCAN_in_the_large_cell": 0.43}}], "by_fermi_level_in_HSE06": [{"fermi_level": "the valence band's top", "reaction": "Al_Mg(+1) + Li_Mg(+1) + e⁻ → Al_Mg–Li_Mg(+1)", "binding_eV": {"HSE06": 0.09}}, {"fermi_level": "mid-gap", "reaction": "Al_Mg(+1) + Li_Mg(-1) → Al_Mg–Li_Mg(0)", "binding_eV": {"HSE06": 0.43}}, {"fermi_level": "the conduction band's bottom", "reaction": "Al_Mg(+1) + Li_Mg(-1) → Al_Mg–Li_Mg(0)", "binding_eV": {"HSE06": 0.43}}], "between_neutral_defects_in_HSE06": {"binding_eV": {"HSE06": 6.6}, "with_their_carriers_in_the_crystal": ["Al_Mg(+1)"]}, "further_apart_in_r2SCAN": {"charge": 0, "about": "Some pairings beyond nearest neighbours, on the nearest pair's kinds of site, each relaxed once at its spin, with no search. A negative energy means that it's bound more strongly.", "pairings": [{"sites_apart_Å": 4.21, "energy_above_the_nearest_pair_eV": {"r2SCAN": -0.06}}]}}, "stable_charges_in_HSE06": [1, 0], "charge_transition_levels": [{"transition": "(+1/0)", "above_valence_band_eV": {"HSE06": 0.06, "PBE0": 0.43}, "below_conduction_band_in_HSE06_eV": 6.48}], "parts_alone": {"Al_Mg": {"stable_charges_in_HSE06": [1], "charge_transition_levels": []}, "Li_Mg": {"stable_charges_in_HSE06": [1, 0, -1], "charge_transition_levels": [{"transition": "(+1/0)", "above_valence_band_eV": {"HSE06": 0.03, "PBE0": 0.39}, "below_conduction_band_in_HSE06_eV": 6.51}, {"transition": "(0/-1)", "above_valence_band_eV": {"HSE06": 0.38, "PBE0": 0.74}, "below_conduction_band_in_HSE06_eV": 6.16}]}}, "states": [{"method": "HSE06", "charge": 2, "stable_for_fermi_levels_eV": null, "net_spin_μB": 2, "structure": "One Al lies on a 6-fold site of Mg, with 6 O at 1.95 to 1.98 Å. One Li lies on a 6-fold site of Mg, with 6 O at 1.97 to 2.28 Å. Those two atoms are 2.75 Å apart. Its largest moments, in μB, are 0.59 on O, 0.54 on O and 0.53 on O.", "energy_eV": {"HSE06": 3106.319}, "of_which_Kumagai_Oba_correction_eV": 0.459}, {"method": "HSE06", "charge": 1, "stable_for_fermi_levels_eV": [0.0, 0.06], "net_spin_μB": 1, "structure": "One Al lies on a 6-fold site of Mg, with 6 O at 1.94 to 2.00 Å. One Li lies on a 6-fold site of Mg, with 6 O at 1.96 to 2.31 Å. Those two atoms are 2.96 Å apart. Its largest moments, in μB, are 0.68 on O.", "energy_eV": {"HSE06": 3106.047}, "of_which_Kumagai_Oba_correction_eV": 0.071, "nearest_atoms": ["Al -1.04 -0.10 1.04", "Li 1.04 0.10 -1.04", "O 0.89 -0.11 1.10", "O -1.10 -0.10 -0.89", "O 1.03 2.06 -1.03", "O -1.07 1.87 1.07", "O -1.06 -2.07 1.07", "O -3.05 -0.10 1.08", "O -1.07 -0.10 3.05", "O 3.15 -0.12 -1.02", "O 1.02 -0.11 -3.15", "O 1.03 -2.21 -1.03", "Mg 1.03 1.99 -3.11", "Mg 3.11 1.99 -1.03", "Mg -1.05 2.00 -1.04", "Mg 1.04 2.00 1.05", "Mg 3.10 -0.10 -3.11", "Mg -1.11 -2.17 -1.04", "Mg 1.04 -2.17 1.11"]}, {"method": "HSE06", "charge": 0, "stable_for_fermi_levels_eV": [0.06, 6.54], "net_spin_μB": 0, "structure": "One Al lies on a 6-fold site of Mg, with 6 O at 1.93 to 2.01 Å. One Li lies on a 6-fold site of Mg, with 6 O at 2.12 to 2.18 Å. Those two atoms are 2.96 Å apart.", "energy_eV": {"HSE06": 3106.109}, "of_which_Kumagai_Oba_correction_eV": 0, "nearest_atoms": ["Al -1.05 0.00 1.05", "Li 1.05 0.00 -1.05", "O -1.12 0.00 -0.88", "O 0.89 0.00 1.13", "O -1.08 -1.97 1.08", "O -1.08 1.98 1.08", "O -3.06 0.00 1.09", "O -1.09 0.00 3.06", "O 1.02 0.00 -3.17", "O 3.17 0.00 -1.01", "O 1.02 2.16 -1.02", "O 1.02 -2.16 -1.02", "Mg 3.09 0.00 -3.09", "Mg 1.03 2.07 -3.09", "Mg 1.03 -2.07 -3.09", "Mg 3.09 2.07 -1.03", "Mg 3.10 -2.07 -1.03", "Mg -1.04 0.00 -3.11", "Mg 3.11 0.00 1.04", "Mg -1.04 2.08 -1.03", "Mg -1.04 -2.08 -1.03", "Mg 1.03 -2.08 1.04", "Mg 1.03 2.08 1.04"]}], "search": {"charges_tried": [-2, -1, 0, 1, 2], "r2SCAN_relaxations_in_the_small_cell": 227, "r2SCAN_relaxations_in_the_main_cell": 13, "HSE06_relaxations": 11}, "host_crystal": {"lattice": "relaxed in r²SCAN", "primitive_cell_Å": ["2.1022 -2.1022 0.0000", "-2.1022 0.0000 -2.1022", "2.1022 2.1022 0.0000"], "atoms_Å": ["Mg 0.0000 0.0000 0.0000", "O 2.1022 0.0000 0.0000"], "static_permittivity_in_r2SCAN_xx_yy_zz": [9.8, 9.8, 9.8], "supercells": {"small": {"atoms": 78, "nearest_image_Å": 9.9}, "main": {"atoms": 160, "nearest_image_Å": 12.6, "matrix": [[1, 4, 5], [-1, -2, 3], [3, -2, -1]], "k_point": [0.23, -0.23, -0.25]}, "large": {"atoms": 350, "nearest_image_Å": 16}}}, "run_times": ["search of many r²SCAN relaxations, four at a time, in the small cell, 8 runs (78 atoms): 310 to 1,051 s each on 16 vCPUs (AMD EPYC).", "r²SCAN relaxation, in the main cell, 15 runs: 43 to 181 s each on 8 vCPUs (AMD EPYC).", "HSE06 band edges, in the primitive cell (2 atoms): 10 s on 32 vCPUs (AMD EPYC).", "r²SCAN band edges, in the primitive cell, 2 runs (2 atoms): 6 to 21 s each on 32 vCPUs (AMD EPYC).", "HSE06 relaxation, in the main cell, 12 runs: 5 to 20 s each on one H100.", "r²SCAN relaxation, in the large cell, 3 runs: 5 to 8 s each on one H100.", "PBE0 relaxation, in the main cell, 3 runs: 5 to 12 s each on one H100.", "PBE0 band edges, in the primitive cell (2 atoms): 7 s on 32 vCPUs (AMD EPYC)."]}